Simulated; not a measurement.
{"formula": "Ba2ZrTiO6", "space_group": "Fm-3m", "property": "point defect", "of": {"defect": "Eu on Ba's site"}, "method": {"name": "r²SCAN supercell at one k-point, searched from several starting structures in PBEsol, relaxed in VASP, given its energies by single points in our DFT code, corrected for its size, and set against HSE06's band edges", "program": "VASP 6.6.1 for the supercells' structures, with our DFT code for their energies, our DFT code for the band edges and the permittivity, and pydefect 0.10.1 for the correction", "known_error": "Levels of a 4f shell weren't checked against measurement, but in r²SCAN Eu's lay 1.1 and 2.9 eV nearer the valence band, in two crystals, than an empirical model of spectra puts them; formation energies were 0.5 eV off for Schottky and Frenkel pairs, nearly all in halides, and a like calculation of neutral oxygen vacancies was 0.8 eV off. All those tests but the oxygen vacancies' had VASP's energies for the supercells, and not our DFT code's. The cells weren't relaxed again in our DFT code, which would usually change the energies only slightly. A capture's relaxation and emission peak are more sensitive to that."}, "notes": ["Where Eu has a partly filled d or f shell, its levels are less sure, since r²SCAN misplaces such a shell. Spin–orbit coupling is left out, though it is strong in the f shell of Eu.", "The remaining notes are on the crystal's structure and ground state.", "The gap in r²SCAN is typically 20 to 30% too narrow, by our tests."], "structure": {"cell": {"a": 8.191}, "sites": [["Ba", "8c", 0.25, 0.25, 0.25], ["Zr", "4a", 0, 0, 0], ["Ti", "4b", 0.5, 0.5, 0.5], ["O", "24e", 0.2573, 0, 0]], "relaxed_in": "r²SCAN", "starting_structure": "a calculated one from the Open Quantum Materials Database"}, "values": {"host_band_gap_eV": 3.87, "stable_charges": [1, 0], "transition_levels": [{"charges": "+1/0", "above_valence_band_eV": 2.02, "below_conduction_band_eV": 1.85}], "formation_energy_with_fermi_level_at_valence_band_top_eV": {"+2": -1.41, "+1": -1.48, "0": 0.54}, "formation_energy_with_fermi_level_in_mid_gap_eV": 0.45, "growth_for_these_energies": {"favours_the_defect": "most", "chemical_potentials_from_elements_at_0_K_eV": {"Eu": -2.83, "Ba": -2.54}, "in_equilibrium_with": ["solid BaZrO₃ from the Materials Project", "solid EuTiO₃ from the Materials Project"]}, "unpaired_electrons": {"+1": 6, "0": 7}, "capture_of_a_carrier": {"charge_before": 0, "captures": "hole", "zero_phonon_line_eV": 2.02, "relaxation_energy_eV": null, "mean_phonon_energy_meV": null, "huang_rhys_factor": null, "classical_barrier_to_nonradiative_capture_eV": null, "emission_peak_if_radiative_eV": null, "emission_width_at_300_K_eV": null}}, "ground_state": {"method": "r²SCAN", "program": "our DFT code", "energy_above_hull_meV_per_atom": 1, "magnetic_order": "none"}, "notes_on_the_results": {"notes": ["Charges from +3 to −1 were calculated, in a supercell of 60 atoms whose images lie 10.0 Å apart. There, at one mean-value k-point, away from Γ, VASP relaxed 15 defect structures with PBEsol, and then, with r²SCAN, the best at each charge that the defect held. A relaxation stops, often at its first step in the second functional, once it is predicted to gain under 4 meV more in the first or 8 meV in the second, and that gain is counted. One that runs out of steps may have up to 50 meV left. The size correction (after Kumagai and Oba) uses a static permittivity of 130.", "Aligned by the mean electrostatic potential, HSE06's valence-band top lies 0.72 eV below r²SCAN's, and its conduction-band bottom 0.39 eV above r²SCAN's, whose gap is 2.76 eV with the supercell's settings. Unless it is said below, a deep level stays put while those edges move, so its depth changes by that edge's shift.", "The formation energies and levels are from single points in our DFT code with r²SCAN, at the same k-point, on the structures that VASP relaxed: the perfect cell's and the defect's at charges of +2, +1 and 0. The elements' energies are our DFT code's too, as the chemical potentials are. The structures, the spins, the orbitals that decide which states count and the relaxation that follows a capture are VASP's. So are r²SCAN's own gap and band edges above, and the energy by which the perfect crystal traps a carrier, which therefore compares only roughly with the energies here. Any other structure's energy is VASP's, plus the two codes' difference at the nearest of those charges.", "At a charge of +1, with six unpaired electrons and 93% of the atoms' spin on one Eu, it has 12 O at 2.73 to 2.86 Å, where Ba had 12 O at 2.90 Å. At a charge of 0, with seven unpaired electrons and 96% of the atoms' spin on one Eu, it has 12 O at 2.78 to 2.93 Å, where Ba had 12 O at 2.90 Å.", "At a charge of 0 the defect can capture a hole from the valence-band top, which frees 2.02 eV. The energy that the atoms then give to phonons is uncertain, since before they move the captured carrier may lie partly in a band, so it isn't given, and nor is what follows from it. Any error in HSE06's gap passes into these energies. Transitions within Eu's own d or f shells weren't calculated. The hole is taken from its band's edge, though by this method it first traps itself in this crystal, by 0.27 eV, which would lower the zero-phonon line by as much.", "O₂ is taken as no richer than at 1000 K and 1 bar, and all else is at 0 K. With the Fermi level less than 1.48 eV above the valence-band top its energy is below zero, so it would form until it had pushed the Fermi level back.", "At a charge of +2, where it isn't stable, the last carriers may be the band's own, which only so small a cell holds near the defect. Each charge's spin was set by Hund's rule. Only the nearest neighbours are listed, so longer bonds may be left out. In such a compound of Ti, HSE06's gap may be too wide as well as too narrow, and the levels' depths err with it. The edges' error also passes into the formation energies of charged states, and of those with a shallow or localised carrier."]}, "run_times": {"this_property": ["Our DFT code, r²SCAN single point, 5 runs: from 6 s (10 atoms, 4×4×4 k-mesh) to 52 s (60 atoms, 1 k-point, spin-polarised) on 4 vCPUs, summing to 2.9 min.", "Our DFT code, HSE06 single point (10 atoms, 4×4×4 k-mesh): 10 s on 16 vCPUs (AMD EPYC).", "Our DFT code, r²SCAN single point with band energies (10 atoms, 5×5×5 k-mesh, bands at 4 k-points): 5 s on 4 vCPUs (AMD EPYC).", "Our DFT code, r²SCAN DFPT Γ-point phonons, permittivity and Born charges with their ground state (10 atoms, 5×5×5 k-mesh, further k-points of its own for the field's response): 14 s on 16 vCPUs (AMD EPYC).", "pydefect, finite-size charge corrections, 18 runs: 2 to 3 s each on 4 vCPUs, summing to 37 s.", "Its runs, timed or not, include those on the perfect crystal, and any on an element, but not those behind its hull of competing phases."]}}